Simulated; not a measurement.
{"formula": "AgCd2InS4", "space_group": "Cm", "property": "phonon spectrum", "method": {"name": "harmonic phonons by finite displacements in r²SCAN+rVV10", "program": "The DFT code for the forces and phonopy 4.13 for the interpolation, with our own scripts for the force constants and sums", "known_error": "In our tests of r²SCAN on insulators without moments, the highest optical frequency at Γ, without any longitudinal shift, was typically 1.3% from the measured one (91 crystals) and the entropy at 298 K 1.2% (62), with nine in ten within about 6 and 4%, but one soft polar mode was 30% too low."}, "notes": ["The force constants are from frozen waves at 6 distinct wavevectors, on a superlattice that is at least 8 Å across.", "The LO–TO splitting is from Born charges and ε∞ found by perturbation theory with r²SCAN.", "The optical frequencies at Γ are without the shift of the longitudinal modes.", "On a superlattice under 10 Å across the displacements may be off by 5% or more, since it has few of the long waves on which they rest.", "The sums over the modes are given whether or not the crystal survives to each temperature, and leave out anharmonicity and thermal expansion.", "An instability between the calculated wavevectors could be missed, as could a weak one to a uniform strain.", "The Debye temperature is that of a Debye spectrum with the same mean frequency, and can lie far from the usual one, which rests on the sound waves.", "The dispersion's lines are in the reciprocal axes of the conventional cell, and run from Γ up to the wave that doubles the primitive cell. A point with * is interpolated, which is least sure for the lowest branches, and can make a real mode imaginary. At ζ = 0 the longitudinal modes have their shift for that direction. On a superlattice under 10 Å across, a low mode with * can be off by half or more, as one was in our test of HfVGe.", "Wavevectors q are in the reciprocal axes of the conventional cell.", "The remaining notes are on the crystal's structure and ground state.", "r²SCAN+rVV10 puts Cu's and Ag's filled d levels too high, so such a compound's gap is typically 0.6 to 1.1 eV too narrow, and can close."], "values": {"has_imaginary_modes": false, "highest_frequency_cm-1": 347, "optical_frequencies_at_gamma_cm-1": [23, 36, 42, 45, 47, 52, 109, 124, 142, 210, 221, 231, 242, 250, 268, 272, 276, 291, 303, 304, 329], "highest_longitudinal_frequency_at_gamma_cm-1": 343, "frequencies_at_zone_boundary_cm-1": {"q = (1, 0, 0)": [21, 28, 29, 32, 37, 52, 55, 63, 97, 99, 104, 133, 210, 230, 230, 244, 257, 266, 277, 287, 293, 306, 309, 338], "q = (0, 0, 1/2)": [24, 29, 35, 39, 43, 54, 59, 66, 92, 95, 114, 128, 214, 222, 233, 257, 262, 267, 274, 285, 291, 302, 311, 341], "q = (1, 0, 1/2)": [25, 32, 34, 38, 41, 51, 56, 67, 96, 97, 118, 125, 214, 231, 233, 244, 262, 267, 276, 288, 291, 301, 307, 347], "q = (1/2, 1/2, 1/2)": [27, 36, 38, 41, 47, 54, 63, 69, 114, 131, 134, 141, 227, 249, 254, 257, 267, 274, 276, 294, 300, 302, 318, 323], "q = (1/2, 1/2, 0)": [30, 40, 44, 57, 60, 62, 67, 70, 115, 126, 130, 136, 227, 253, 257, 258, 270, 276, 278, 292, 300, 303, 318, 327]}, "dispersion_cm-1": {"(ζ, 0, 0)": {"ζ = 0": [0, 0, 0, 23, 36, 42, 46, 47, 52, 109, 124, 144, 210, 231, 237, 242, 261, 268, 273, 291, 291, 304, 313, 332], "ζ = 1/4*": [9, 9, 24, 28, 36, 43, 46, 50, 52, 109, 123, 142, 210, 231, 235, 243, 260, 268, 274, 291, 291, 304, 312, 333], "ζ = 1/2*": [17, 17, 26, 34, 43, 45, 52, 56, 60, 106, 119, 138, 210, 230, 233, 244, 259, 267, 275, 289, 292, 305, 311, 335], "ζ = 3/4*": [20, 23, 29, 32, 39, 52, 52, 61, 81, 104, 112, 134, 210, 230, 231, 244, 258, 266, 277, 288, 293, 305, 309, 337], "ζ = 1": [21, 28, 29, 32, 37, 52, 55, 63, 97, 99, 104, 133, 210, 230, 230, 244, 257, 266, 277, 287, 293, 306, 309, 338]}, "(0, ζ, 0)": {"ζ = 0": [0, 0, 0, 24, 36, 42, 45, 47, 52, 109, 124, 142, 219, 221, 242, 243, 250, 272, 276, 283, 303, 304, 311, 329], "ζ = 1/4*": [22, 27, 35, 37, 43, 54, 72, 76, 90, 114, 124, 137, 224, 238, 250, 251, 258, 272, 276, 292, 301, 302, 314, 327], "ζ = 1/2*": [30, 37, 45, 55, 59, 64, 68, 72, 112, 127, 132, 135, 227, 254, 255, 260, 269, 276, 278, 292, 300, 303, 318, 327], "ζ = 3/4*": [30, 32, 43, 50, 53, 66, 71, 76, 106, 108, 110, 128, 226, 236, 248, 252, 260, 273, 278, 284, 301, 303, 311, 332], "ζ = 1": [21, 28, 29, 32, 37, 52, 55, 63, 97, 99, 104, 133, 210, 230, 230, 244, 257, 266, 277, 287, 293, 306, 309, 338]}, "(0, 0, ζ)": {"ζ = 0": [0, 0, 0, 23, 36, 42, 46, 47, 52, 110, 125, 142, 210, 222, 231, 244, 266, 268, 275, 288, 291, 303, 309, 336], "ζ = 1/8*": [10, 10, 24, 26, 37, 45, 47, 49, 53, 110, 123, 140, 210, 222, 231, 246, 266, 268, 274, 287, 291, 303, 309, 337], "ζ = 1/4*": [19, 19, 27, 37, 46, 50, 53, 55, 57, 109, 120, 135, 212, 222, 232, 249, 267, 268, 273, 286, 291, 303, 310, 338], "ζ = 3/8*": [23, 26, 32, 38, 44, 54, 56, 64, 76, 105, 116, 130, 213, 222, 233, 254, 265, 268, 273, 285, 291, 302, 311, 340], "ζ = 1/2": [24, 29, 35, 39, 43, 54, 59, 66, 92, 95, 114, 128, 214, 222, 233, 257, 262, 267, 274, 285, 291, 302, 311, 341]}}, "density_of_states": {"bin_width_cm-1": 20, "percent_of_modes": [1, 12, 13, 8, 2, 6, 8, 0, 0, 0, 1, 7, 10, 12, 7, 10, 4, 1]}, "mean_frequency_cm-1": 173, "mean_frequency_by_element_cm-1": {"Ag": 69, "Cd": 98, "In": 120, "S": 249}, "debye_temperature_of_the_mean_frequency_K": 331, "widest_gap_cm-1": 66, "branch_groups": [{"branches": 12, "range_cm-1": [0, 144], "kinetic_energy_percent": {"Cd": 44, "Ag": 23, "In": 20, "S": 12}}, {"branches": 12, "range_cm-1": [210, 347], "kinetic_energy_percent": {"S": 88}}], "zero_point_energy_meV_per_atom": 32.1, "vibrational_free_energy_meV_per_atom": {"50 K": 31, "100 K": 24, "200 K": 1, "298 K": -34, "600 K": -181, "1000 K": -435}, "vibrational_entropy_J_per_K_mol_atoms": {"50 K": 7.7, "100 K": 16.1, "200 K": 28.9, "298 K": 37.7, "600 K": 54.5, "1000 K": 67.1}, "isochoric_heat_capacity_J_per_K_mol_atoms": {"50 K": 9.2, "100 K": 15.2, "200 K": 21.2, "298 K": 23.1, "600 K": 24.5, "1000 K": 24.8}, "isochoric_specific_heat_at_298_K_J_per_g_K": 0.321, "mean_on_site_force_constant_N_per_m": {"Ag": 51, "Cd": 100, "In": 151, "S": 128}, "rms_displacement_along_one_axis_at_298_K_Å": {"Ag": 0.214, "Cd": 0.155, "In": 0.135, "S": 0.144}, "rms_displacement_along_one_axis_at_0_K_Å": {"Ag": 0.06, "Cd": 0.049, "In": 0.044, "S": 0.056}, "rms_displacement_by_axis_at_298_K_Å": {"Ag": {"a": 0.215, "b": 0.213, "c": 0.216}, "Cd": {"a": 0.162, "b": 0.146, "c": 0.158}, "In": {"a": 0.128, "b": 0.127, "c": 0.147}, "S": {"a": 0.145, "b": 0.14, "c": 0.145}}}, "structure": {"cell": {"a": 15.053, "b": 4.11, "c": 7.151, "beta": 116.96}, "sites": [["Ag", "2a", 0, 0, 0], ["Cd", "2a", 0.2413, 0, 0.5728], ["Cd", "2a", 0.7507, 0, 0.0965], ["In", "2a", 0.4919, 0, 0.5238], ["S", "2a", 0.1868, 0, 0.1893], ["S", "2a", 0.4279, 0, 0.7795], ["S", "2a", 0.6784, 0, 0.6935], ["S", "2a", 0.9433, 0, 0.2934]], "relaxed_in": "r²SCAN+rVV10", "starting_structure": "a calculated one from the Materials Project"}, "ground_state": {"method": "r²SCAN+rVV10", "program": "dft", "energy_above_hull_meV_per_atom": 27, "magnetic_order": "none"}, "notes_on_the_results": {"notes": ["The zone's boundary is listed only where a wave doubles the cell. The softest mode there has 80% of its kinetic energy on Ag and 17% on S, and moves the atoms mostly along b. Ag moves furthest."]}, "run_times": {"this_property": ["r²SCAN+rVV10 single point, 131 runs: from 13 s (8 atoms, 360 k-points) to 65 s (16 atoms, 180 k-points) on 16 vCPUs, summing to 77 min.", "r²SCAN DFPT permittivity and Born charges with their ground state (8 atoms, 192 k-points, further k-points of its own for the field's response): 6 s on one H100 GPU.", "phonopy, phonon spectrum and thermal properties from given force constants (8 atoms): 3 s on 4 vCPUs (Intel Xeon).", "phonopy, phonon density of states from given force constants (8 atoms): 2 s on 4 vCPUs (Intel Xeon).", "phonopy, phonon dispersion from given force constants (8 atoms): 1 s on 4 vCPUs (Intel Xeon).", "Together these used 20 vCPU-hours and 6 s of an H100."]}}